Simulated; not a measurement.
{"formula": "PbMnO3", "space_group": "C2/c", "property": "band gap", "method": {"name": "HSE06, without phonons or spin–orbit coupling, but for the values that name the coupling", "program": "dft", "known_error": "In our tests on 44 magnetic insulators of 3d metals, HSE06 missed the measured gap, mostly an edge of absorption, by 0.7 eV on average, and was usually too wide."}, "notes": ["That is with the moments along c, and is only an estimate, since a magnet's band edges may be other states in the two methods.", "Coordinates of k are in the reciprocal axes of the conventional cell.", "The remaining notes are on the crystal's structure and ground state.", "A real form can lie above another if it is made at high pressure or temperature. DFT can also misrank two forms, as r²SCAN puts rutile above anatase, and hcp Co above bcc.", "r²SCAN+U can choose the wrong magnetic order, or give one to a crystal that really has none."], "caution": "The crystal's structure or ground state is in some doubt; see the notes after the results.", "structure": {"cell": {"a": 5.488, "b": 9.525, "c": 13.564, "beta": 91.44}, "sites": [["Pb", "4e", 0, 0.0049, 0.25], ["Pb", "8f", -0.0005, 0.3313, 0.5853], ["Mn", "4a", 0, 0, 0], ["Mn", "8f", 0.0121, 0.3368, 0.1566], ["O", "4e", 0, 0.4842, 0.25], ["O", "8f", 0.0361, 0.17, 0.0761], ["O", "8f", 0.2109, 0.0806, 0.9064], ["O", "8f", 0.2171, 0.4231, 0.4333], ["O", "8f", 0.2215, 0.2632, 0.2584]], "relaxed_in": "r²SCAN+U (U = 1.7 eV on Mn)", "starting_structure": "a calculated one from the Materials Project"}, "values": {"band_gap_eV": 2.2, "gap_type": "direct", "valence_top_at": "zone-boundary point k = (0.5, 0.5, 0)", "conduction_bottom_at": "zone-boundary point k = (0.5, 0.5, 0)", "least_direct_gap_eV": 2.2, "band_gap_with_spin_orbit_eV": 2.17, "sizes_of_the_largest_moments_within_atomic_spheres_μB": {"Mn": 2.6}}, "ground_state": {"method": "r²SCAN+U", "program": "dft", "energy_above_hull_meV_per_atom": 91, "band_gap_eV": 1.38, "band_gap_with_spin_orbit_eV": 1.36, "magnetic_order": "antiferromagnetic"}, "notes_on_the_results": {"notes": ["The gap with spin–orbit coupling is HSE06's, less the 0.03 eV that the coupling takes from the gap in r²SCAN+U on this structure.", "The remaining notes are on the crystal's structure and ground state.", "The crystal lies 91 meV per atom above another structure of this formula, one from Alexandria in space group R-3.", "In rougher runs, whose k-points may differ, another magnetic order lies only 1.4 meV per Mn above the one that is given, and has a gap in r²SCAN+U that is about 0.3 eV narrower."]}, "run_times": {"this_property": ["HSE06 single point with band energies (30 atoms, 30 k-points, bands at 7 k-points, spin-polarised): 1.9 min on 16 vCPUs (AMD EPYC)."]}}